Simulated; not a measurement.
{"formula": "Tl2UBr5Cl", "space_group": "I4mm", "property": "effective masses", "method": {"name": "r²SCAN+rVV10 without spin–orbit coupling or phonons, as the bare bands' conductivity masses, averaged over each edge's carriers at 300 K", "program": "The DFT code and BoltzTraP2 26.3.1"}, "notes": ["A carrier's mass is the harmonic mean over directions.", "The distance to the next band is the least at one k-point, among the states within 0.1 eV of the edge.", "The masses are averaged over magnetic domains.", "The moments are held in their order, which a real crystal may have lost at 300 K. Another order, even of nearly the same energy, can halve or double a heavy mass.", "Values are capped at 50 mₑ. A heavier mass is only rough, and the interpolation's noise can make it far too light.", "In reality an actinide's 5f bands are much changed by spin–orbit coupling and by correlation, which are left out, so the figures for any edge that is made of them are only a rough guide.", "The remaining notes are on the crystal's structure and ground state.", "A partly filled 5f shell has several states in r²SCAN, and a calculation can end in one that is up to 0.1 eV per atom above the lowest, with another gap and another ranking of the magnetic orders.", "The ground state's moments on uranium are the spins alone, without the orbital moments that spin–orbit coupling brings. The real moments on uranium, and their order, may be quite different, or they may vanish.", "r²SCAN puts the filled 5f levels of uranium too high and the empty ones too low, so the real gap may be much wider than r²SCAN's, as it was by 1.5 to 2 eV in our tests of three dioxides.", "r²SCAN+rVV10 can choose the wrong magnetic order, or give one to a crystal that really has none."], "caution": "Some of these results are doubtful; see the notes after them.", "values": {"electron_mass_mₑ": 16, "electron_masses_by_direction_mₑ": {"in the ab plane": 20, "along c": 11}, "electron_density_of_states_mass_mₑ": 9.3, "effective_density_of_conduction_states_at_300_K_per_cm3": 7.1e+20, "distance_to_the_next_conduction_band_of_its_spin_eV": 0.11, "hole_mass_mₑ": "over 50", "hole_masses_by_direction_mₑ": {"in the ab plane": "over 50", "along c": "over 50"}, "hole_density_of_states_mass_mₑ": 22, "effective_density_of_valence_states_at_300_K_per_cm3": 2.7e+21, "distance_to_the_next_valence_band_of_its_spin_eV": 0.22}, "structure": {"cell": {"a": 7.603, "c": 10.39}, "sites": [["Tl", "4b", 0, 0.5, 0], ["U", "2a", 0, 0, 0.2225], ["Br", "2a", 0, 0, 0.9595], ["Br", "8c", 0.2423, 0.2423, 0.7139], ["Cl", "2a", 0, 0, 0.4693]], "relaxed_in": "r²SCAN+rVV10", "starting_structure": "a calculated one from the Alexandria database"}, "ground_state": {"method": "r²SCAN+rVV10", "program": "dft", "energy_above_hull_meV_per_atom": 64, "magnetic_order": "antiferromagnetic", "kind_of_order_is_decided_in_this_method": false}, "notes_on_the_results": {"notes": ["Holes: 470 mₑ in the ab plane and 4400 along c, with a harmonic mean of 660. Their density-of-states mass, with all bands and valleys, is 22.4 mₑ. At the edge's own wavevector, the next band of its spin lies 0.24 eV lower. Among the states within 0.1 eV of the edge, that vertical distance falls to about 0.22 eV.", "The gap of these bands, 0.69 eV, is well under HSE06's, 3.08, so their edges may be other states than the real ones, or have other shapes.", "The magnetic cell is twice as large as the crystal's primitive cell. That folds the bands, so the next band can be the same one, brought from another wavevector.", "The remaining notes are on the crystal's structure and ground state.", "The crystal's relaxation moved far from the starting structure.", "The magnetic order is undecided, since the lowest states are too close to rank with confidence. The spins lie 7.5 Å or more apart and hardly couple, so they would be paramagnetic at all but the lowest temperatures.", "The gap depends on the order: in r²SCAN+rVV10 and on the same k-points, another state, with a net moment of 2.0 μB per formula unit, has a gap that is 0.09 eV narrower."], "on_the_method": {"known_error": "We have no test on magnets or on bands as narrow as its electrons' and holes', whose masses depend strongly on the functional, and whose real carriers often hop as small polarons."}}, "run_times": {"this_property": ["r²SCAN+rVV10 single point with band energies, 4 runs (18 atoms, 64 k-points, spin-polarised): from 86 s (bands at 26 k-points) to 8.4 min (bands at 320 k-points) on 16 vCPUs (Intel Xeon), summing to 22 min.", "BoltzTraP2, band interpolation and Boltzmann transport (18 atoms, 10 bands, 75 irreducible k-points): 2 s on 4 vCPUs (AMD EPYC).", "Together these used 5.8 vCPU-hours."]}}